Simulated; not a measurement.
{"formula": "Be2SiO4", "space_group": "R-3", "property": "the elastic constants, and the bulk, shear and Young's moduli", "method": {"name": "small strains, starting from the crystal as relaxed in PBE", "program": "our DFT code", "run_in": "PBE", "as_run": ["Our DFT code strained the relaxed crystal, in PBE."], "in_general": "The cell is strained slightly along each independent direction, its atoms are relaxed, and the elastic constants are read from the stresses, in the ground state's own method and magnetic order. The moduli are Hill's means for a dense polycrystal at 0 K. They say how a perfect crystal gives at first, and nothing of when it yields or breaks. Our DFT code, VASP or ABINIT gives the forces and stresses, and our own scripts fit the constants to them. Outside our DFT code they also relax the atoms, and they correct VASP's stress for its cutoff."}, "notes": ["Our DFT code strained the relaxed crystal, in PBE."], "values": {"bulk_modulus_in_GPa": 175, "shear_modulus_in_GPa": 96, "Young's_modulus_in_GPa": 244}, "structure": {"cell": {"a": 12.575, "c": 8.315}, "sites": [["Be", "18f", 0.0155, 0.2098, 0.4156], ["Be", "18f", 0.017, 0.2114, 0.0844], ["Si", "18f", 0.0157, 0.2113, 0.75], ["O", "18f", 0.0001, 0.6672, 0.5834], ["O", "18f", 0.0864, 0.2084, 0.5846], ["O", "18f", 0.0876, 0.2093, 0.2497], ["O", "18f", 0.0873, 0.2095, 0.9154]], "relaxed_in": "PBE", "starting_structure": "a measured one from the Crystallography Open Database"}, "notes_on_the_results": {"notes": ["Elastic constants in GPa (atoms relaxed under strains of about 1%, x along a and y in the plane of a and b): C₁₁ = 307, C₁₂ = 128, C₁₃ = 84.2, C₃₃ = 369, C₄₄ = 85.0, C₁₄ = 0.2, C₁₅ = 0.0.", "A polycrystal, by Hill's mean: bulk modulus 175 GPa, shear modulus 96.0 GPa, Young's modulus 244 GPa, Poisson's ratio 0.27."]}, "run_times": {"this_calculation": ["Our DFT code, PBE relaxation in a fixed cell for the elastic constants, 5 runs (42 atoms, 4×4×4 k-mesh): from 5 s (2 steps) to 31 s (4 steps) on 16 vCPUs, summing to 1.7 min."]}}